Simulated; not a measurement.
{"formula": "TiVCl6", "space_group": "P-31m", "property": "magnetic ordering temperature, exchange couplings and magnons", "method": {"name": "r²SCAN+U+rVV10 (U = 1.4 eV on Ti and 1 eV on V) fit to collinear orders' energies, with a classical Monte Carlo", "program": "The DFT code and UppASD 6.0.2", "known_error": "On oxides and fluorides with a U it was mostly too low, and came within a quarter of the measured ordering temperature for 7 of 9 in our first test but only 1 of 11 in a second, where it gave 0.1 to 2 times the measured one, and it was far too high for a ferromagnetic iodide."}, "notes": ["The couplings are from the energies of collinear orders, with the relaxed crystal held. 14 runs were made, in cells of up to 32 atoms. The k-meshes have 24 to 75 points.", "The Curie–Weiss temperature is much rougher than an ordering temperature, and can have the wrong sign where couplings compete.", "With the same couplings, quantum spins S would have mean-field and Curie–Weiss temperatures (S + 1)/S times as large as these classical ones.", "With a U the couplings and magnons may still be too strong. Classical spins order too low, which can hide that in the temperature.", "The remaining notes are on the crystal's structure and ground state.", "In our tests on five chlorides and bromides, the gap in r²SCAN with a U was up to 1.5 eV too narrow.", "r²SCAN+U+rVV10 can choose the wrong magnetic order, or give one to a crystal that really has none."], "caution": "Some of these results are doubtful; see the notes after them.", "values": {"neel_temperature_K": null}, "structure": {"cell": {"a": 6.128, "c": 5.93}, "sites": [["Ti", "1a", 0, 0, 0], ["V", "1b", 0, 0, 0.5], ["Cl", "6k", 0.3082, 0, 0.2403]], "relaxed_in": "r²SCAN+U+rVV10 (U = 1.4 eV on Ti and 1 eV on V)", "starting_structure": "a calculated one from the Open Quantum Materials Database"}, "ground_state": {"method": "r²SCAN+U+rVV10", "program": "dft", "energy_above_hull_meV_per_atom": 32, "magnetic_order": "antiferromagnetic"}, "notes_on_the_results": {"notes": ["The fit is too poor for any of the figures below to be given as a value. Such a misfit comes from couplings of more than two spins, from orbitals that are filled differently in different orders, or from longer couplings than could be fitted.", "They are fitted to E = −Σ J e·e over pairs of unit vectors, so a positive J favours parallel spins. There are 4 couplings, out to 8.5 Å, which take in those of longer bonds. Of the couplings, 3 are too small to tell from none, and taken as none. The fit misses the energies by 1.2 meV per spin, where those energies span 11 meV per spin. The spins are V 3.0 μB, by the orders' net moments.", "The chief couplings in meV, each with the first atom's number of such neighbours and how their spins lie: V–V −4.74 (2 at 5.93 Å, opposed).", "All of one atom's couplings add up to: V +9.48 meV. In such a sum each counts as positive where it favours this order. In the model, parallel spins lie 9.5 meV per spin above this order, with the structure held.", "In the model this order is stable against every small turn, so no spiral, canting or other order lies lower.", "In a classical Monte Carlo (UppASD) it orders at 1.2 K, against 37 K in mean field. Its couplings of over a twentieth of the strongest join the spins only into chains. The Monte Carlo's figure then rests on what little holds the order together, and on the shape of the sample that was simulated, so it isn't given as a value. Whether and where the real crystal orders would also depend on quantum fluctuations and on the anisotropy, which is left out. The Curie–Weiss temperature is −37 K for these classical spins.", "Magnons, by UppASD's linear spin-wave theory without anisotropy: their band is 6.3 meV wide, and long waves travel at 5.7 km/s in the fastest direction. The long waves' speed in the slowest direction couldn't be settled."]}, "run_times": {"this_property": ["r²SCAN+U+rVV10 single point, 14 runs (spin-polarised): from 11 s (16 atoms, 45 k-points) to 47 s (32 atoms, 36 k-points) on 16 vCPUs, summing to 6.3 min.", "UppASD, classical Heisenberg Monte Carlo temperature scan with the model's ground state and spin waves (2 spins and 2 couplings per cell, supercells of some thousands of spins): 29 s on 16 vCPUs (AMD EPYC).", "Together these used 1.8 vCPU-hours."]}}